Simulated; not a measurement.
{"formula": "C12H9Cl3INO", "space_group": "P-1", "property": "orbital make-up of the electronic states", "method": {"name": "r²SCAN+rVV10, with Löwdin's projections of the states", "program": "our DFT code", "known_error": "In our tests on 61 crystals, our DFT code and VASP agreed within 0.05 eV on a centre and 1 point on a share nine times in ten, but another choice of orbitals often changes a share by 10 to 60% of itself, and typically moves a centre by 0.1 eV, or by 0.3 for an early metal's d and 0.7 for a metal's p."}, "notes": ["Our DFT code projects the states on free atoms' orbitals, made orthogonal by Löwdin's method, and our own script averages over energy, so counts and shares are approximate.", "A shell's centre is the mean energy of the middle 80% of its filled states, over all its element's atoms, and its marks are the means around their 10% and 90% points. Its count includes its share of the bonds, so a formally empty shell has one too.", "Energies are from the valence-band top, and states are counted down to −12 eV. A shell may have gaps between its marks, so its centre is a mean and needn't be a level. Weight in a distant band can pull a mark far out, and the centre too.", "The shares of the highest filled and the lowest empty state are means over any states that are degenerate with them. Those within 0.3 eV can differ, since a flatter band nearby can outweigh that state.", "The rest of the states lies in shells that aren't named, such as most elements' outer s, or in no orbital, as between the atoms.", "These states are calculated without spin–orbit coupling, which would split I 5p.", "The remaining notes are on the crystal's structure and ground state.", "In a crystal of molecules, the gap in r²SCAN+rVV10 was typically 35 to 45% narrower than by G₀W₀ in our tests."], "caution": "Some of these results are doubtful; see the notes after them.", "structure": {"cell": {"a": 6.952, "b": 9.24, "c": 11.354, "alpha": 84.3, "beta": 79.21, "gamma": 77.04}, "sites": [["C", "2i", 0.045, 0.0975, 0.23], ["C", "2i", 0.0581, 0.7545, 0.944], ["C", "2i", 0.0672, 0.2114, 0.1414], ["C", "2i", 0.1015, 0.9842, 0.7694], ["C", "2i", 0.1414, 0.582, 0.5995], ["C", "2i", 0.145, 0.6579, 0.487], ["C", "2i", 0.2043, 0.8359, 0.9415], ["C", "2i", 0.2253, 0.9517, 0.8554], ["C", "2i", 0.2386, 0.4342, 0.6083], ["C", "2i", 0.248, 0.585, 0.3848], ["C", "2i", 0.3429, 0.3585, 0.5074], ["C", "2i", 0.3456, 0.4376, 0.3957], ["H", "2i", 0.0265, 0.1596, 0.4491], ["H", "2i", 0.0417, 0.6643, 0.0113], ["H", "2i", 0.0646, 0.6366, 0.6803], ["H", "2i", 0.1184, 0.0734, 0.7013], ["H", "2i", 0.1826, 0.2741, 0.139], ["H", "2i", 0.1772, 0.9641, 0.3587], ["H", "2i", 0.2497, 0.6431, 0.2971], ["H", "2i", 0.2944, 0.1011, 0.2989], ["H", "2i", 0.3382, 1.0162, 0.8545], ["O", "2i", 0.0512, 0.8009, 0.4725], ["N", "2i", 0.1604, 0.0706, 0.3225], ["I", "2i", 0.4032, 0.776, 0.0651], ["Cl", "2i", 0.2246, 0.3441, 0.7494], ["Cl", "2i", 0.462, 0.1746, 0.5196], ["Cl", "2i", 0.4717, 0.3511, 0.267]], "relaxed_in": "r²SCAN+rVV10", "starting_structure": "a measured one from the Crystallography Open Database"}, "values": {"filled_shells": {"C 2p": {"electrons_per_atom": 2.7, "centre_eV": -5.17, "lower_mark_eV": -9.7, "upper_mark_eV": -1.0}, "H 1s": {"electrons_per_atom": 0.6, "centre_eV": -6.51, "lower_mark_eV": -10.1, "upper_mark_eV": -3.5}, "O 2p": {"electrons_per_atom": 4.7, "centre_eV": -5.16, "lower_mark_eV": -9.8, "upper_mark_eV": -1.5}, "N 2p": {"electrons_per_atom": 4.0, "centre_eV": -5.8, "lower_mark_eV": -9.0, "upper_mark_eV": -1.2}, "I 5p": {"electrons_per_atom": 5.0, "centre_eV": -1.79, "lower_mark_eV": -4.5, "upper_mark_eV": -0.6}, "Cl 3p": {"electrons_per_atom": 5.0, "centre_eV": -3.8, "lower_mark_eV": -7.1, "upper_mark_eV": -2.0}}, "shares_within_0.3_eV_of_the_valence_band_top_percent": {"C 2p": 53, "I 5p": 25, "N 2p": 16, "O 2p": 2, "H 1s": 1, "Cl 3p": 1, "the rest": 2}, "shares_within_0.3_eV_of_the_conduction_band_bottom_percent": {"C 2p": 64, "I 5p": 8, "Cl 3p": 8, "H 1s": 3, "the rest": 17}, "shares_of_the_highest_filled_state_percent": {"C 2p": 51, "I 5p": 33, "N 2p": 12, "O 2p": 1, "H 1s": 1, "the rest": 2}, "shares_of_the_lowest_empty_state_percent": {"C 2p": 62, "I 5p": 10, "Cl 3p": 6, "H 1s": 3, "the rest": 19}}, "ground_state": {"method": "r²SCAN+rVV10", "program": "our DFT code", "energy_above_hull_meV_per_atom": 273, "magnetic_order": "none"}, "notes_on_the_results": {"notes": ["What a shell has below the lowest energy that is counted, as in the 2s bands of N, O and F, is left out, so its count can be short. That limit may run through a band here, so the marks and centres of H 1s may depend on it."]}, "run_times": {"this_property": ["Our DFT code, r²SCAN+rVV10 single point with density of states (54 atoms, 36 k-points, 315-point k-mesh for the density of states): 2.4 min on 16 vCPUs (AMD EPYC)."]}}